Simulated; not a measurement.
{"formula": "CuGaTe2", "space_group": "I-42d", "property": "the elastic constants, and the bulk, shear and Young's moduli, in HSE06", "method": {"name": "small strains in HSE06, starting from the crystal as relaxed in HSE06", "program": "dft", "run_in": "HSE06", "as_run": ["The DFT code strained the relaxed crystal in HSE06. Its stresses are corrected for a coarse k-mesh by runs of r²SCAN."], "in_general": "The crystal is relaxed in HSE06, with D3 dispersion if its ground state is in HSE06+D3 or has layers, chains or molecules, and strained slightly along each independent direction, in its magnetic order. Each cell's atoms are relaxed on a coarse k-mesh, and r²SCAN's change of stress on a fine one corrects for that, except in magnetic, correlated or nearly gapless insulators. The moduli are Hill's means at 0 K. The DFT code relaxes the crystal and each strained cell's atoms, and gives the stresses. Our own scripts combine them and fit the constants."}, "notes": ["The DFT code strained the relaxed crystal in HSE06. Its stresses are corrected for a coarse k-mesh by runs of r²SCAN."], "values": {"bulk_modulus_in_HSE06_in_GPa": 52, "shear_modulus_in_HSE06_in_GPa": 27, "Young's_modulus_in_HSE06_in_GPa": 69}, "structure": {"cell": {"a": 6.064, "c": 12.032}, "sites": [["Cu", "4a", 0, 0, 0], ["Ga", "4b", 0, 0, 0.5], ["Te", "8d", 0.2434, 0.25, 0.125]], "relaxed_in": "HSE06", "starting_structure": "a calculated one from the Materials Project"}, "notes_on_the_results": {"notes": ["Elastic constants in GPa (atoms relaxed under strains of about 1%, x along a and y in the plane of a and b): C₁₁ = 74.9, C₁₂ = 39.2, C₁₃ = 40.1, C₃₃ = 75.7, C₄₄ = 36.1, C₆₆ = 35.8.", "A polycrystal, by Hill's mean: bulk modulus 51.6 GPa, shear modulus 27.0 GPa, Young's modulus 69.1 GPa, Poisson's ratio 0.28.", "Held at the hybrid's lattice and not its own, and with its atoms relaxed, r²SCAN gives a bulk modulus of 51.5 GPa and a shear modulus of 27.9 GPa."]}, "run_times": {"this_calculation": ["r²SCAN relaxation in a fixed cell for the elastic constants, 5 runs (8 atoms, 245 k-points): from 29 s (3 steps) to 2.4 min (5 steps) on 16 vCPUs, summing to 5.8 min.", "HSE06 relaxation in a fixed cell for the elastic constants, 4 runs (8 atoms, 75 k-points): from 4.6 min (3 steps) to 7.3 min (4 steps) on 16 vCPUs, summing to 24 min.", "r²SCAN single point for the elastic constants, 8 runs (8 atoms): from 8 s (75 k-points) to 25 s (245 k-points) on 4 vCPUs (AMD EPYC), summing to 2.0 min.", "Together these used 8.0 vCPU-hours."]}}